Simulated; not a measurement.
{"formula": "CrFeSb4", "space_group": "P2/m", "property": "plasma frequency and Fermi velocity", "method": {"name": "r²SCAN", "program": "The DFT code and BoltzTraP2 26.3.1", "known_error": "In our tests on 28 metals, its plasma frequencies missed the measured ones by 13% in the median and were mostly too high, most of all in the magnets Fe and FeSn, at 1.7 and 2.6 times the measured."}, "notes": ["BoltzTraP2 interpolated the bands from 434 irreducible k-points. The sums over the Fermi surface are at 300 K, without spin–orbit coupling. The plasma frequency is Drude's, unscreened. All electrons are taken to have one mean free path λ, which isn't calculated. Correlations that make electrons heavier are left out.", "These are the figures of the magnetic order that is given, and can change much with that order.", "The remaining notes are on the crystal's structure and ground state.", "r²SCAN puts the magnetic metals Cr, Fe and Co too low in energy beside many of their compounds, so one that has been made can seem unstable, most of all where that element is among its competing phases.", "A non-collinear magnetic order, of which none was calculated, may be lower.", "r²SCAN can give a metal moments that are too large, or that the real one lacks, and can choose the wrong order."], "caution": "The crystal's structure or ground state is in some doubt; see the notes after the results.", "values": {"plasma_frequency_eV": 1.7, "rms_fermi_velocity_1e5_m_per_s": 2.0, "resistivity_times_mean_free_path_1e-16_ohm_m2": 41.8, "lowest_plasma_frequency_eV": 1.08, "highest_plasma_frequency_eV": 2.37, "resistivity_times_mean_free_path_along_best_axis_1e-16_ohm_m2": 26.6, "resistivity_times_mean_free_path_along_worst_axis_1e-16_ohm_m2": 70.5}, "structure": {"cell": {"a": 5.953, "b": 3.28, "c": 6.76, "beta": 90.03}, "sites": [["Cr", "1a", 0, 0, 0], ["Fe", "1h", 0.5, 0.5, 0.5], ["Sb", "2m", 0.1933, 0, 0.3689], ["Sb", "2n", 0.3269, 0.5, 0.8512]], "relaxed_in": "r²SCAN", "starting_structure": "a calculated one from the Materials Project"}, "ground_state": {"method": "r²SCAN", "program": "dft", "energy_above_hull_meV_per_atom": 70, "magnetic_order": "antiferromagnetic"}, "notes_on_the_results": {"notes": ["The plasma frequency is 2.37 eV along b, 1.37 at 2° from the normal to the bc plane and 1.08 at 2° from c, with a root mean square of 1.70. On their own k-mesh, these sums have 0.61 states per eV and atom at the Fermi level.", "The resistivity times λ is 26.6 × 10⁻¹⁶ Ω m² along b, 50.3 at 7° from the normal to the bc plane and 70.5 at 7° from c, with a harmonic mean of 41.8.", "The remaining notes are on the crystal's structure and ground state.", "In its magnetic order, a distortion strains the crystal by up to 0.3% and shifts atoms by up to 0.01 Å, which is averaged out in the structure that is given."]}, "run_times": {"this_property": ["r²SCAN single point with band energies, 3 runs (12 atoms, 360 k-points, spin-polarised): from 55 s (bands at 148 k-points) to 2.4 min (bands at 320 k-points) on 16 vCPUs (Intel Xeon), summing to 4.5 min.", "BoltzTraP2, band interpolation and Boltzmann transport, 2 runs (12 atoms, 10 bands): 3 s (148 irreducible k-points) and 3 s (434 irreducible k-points) on 4 vCPUs (AMD EPYC).", "Together these used 72 vCPU-minutes."]}}